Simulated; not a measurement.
{"formula": "BaLaMnTe4", "space_group": "P2_1/m", "property": "orbital make-up of the electronic states", "method": {"name": "r²SCAN+rVV10, with Löwdin's projections of the states", "program": "our DFT code", "known_error": "In our tests on 61 crystals, our DFT code and VASP agreed within 0.05 eV on a centre and 1 point on a share nine times in ten, but another choice of orbitals often changes a share by 10 to 60% of itself, and typically moves a centre by 0.1 eV, or by 0.3 for an early metal's d and 0.7 for a metal's p."}, "notes": ["Our DFT code projects the states on free atoms' orbitals, made orthogonal by Löwdin's method, and our own script averages over energy, so counts and shares are approximate.", "A shell's centre is the mean energy of the middle 80% of its filled states, over all its element's atoms, and its marks are the means around their 10% and 90% points. Its count includes its share of the bonds, so a formally empty shell has one too.", "Energies are from the valence-band top, and states are counted down to −12 eV, or −17 for Ba 5p, La 5d, Te 5s and Te 5p. A shell may have gaps between its marks, so its centre is a mean and needn't be a level. Weight in a distant band can pull a mark far out, and the centre too.", "The shares of the highest filled and the lowest empty state are means over any states that are degenerate with them. Those within 0.3 eV can differ, since a flatter band nearby can outweigh that state.", "The rest of the states lies in shells that aren't named, such as most elements' outer s, or in no orbital, as between the atoms. Most metals' empty p shells aren't projected on, so their neighbours' counts and shares take in part of that weight.", "The empty d shell of Ba is projected on for the shares, and not for the counts.", "The d shells of Ba and La are wide enough to take in part of the neighbours' states, so their weight in the filled states can be too high.", "The f shell of La is empty in the free atom, so its count is mixed in from other states, and its weight in the filled states depends much on the projection.", "r²SCAN puts the empty f levels of La too low, so their share of the lowest empty states can be too high.", "These states are calculated without spin–orbit coupling, which would split Ba 5p and Te 5p, and could mix or swap the make-up of the band edges.", "The remaining notes are on the crystal's structure and ground state.", "The ground state leaves out spin–orbit coupling, which may narrow or close its gap.", "Without a U, the gap in r²SCAN+rVV10 of a compound with moments on an open d shell can be several times too narrow.", "r²SCAN+rVV10 can choose the wrong magnetic order, or give one to a crystal that really has none."], "caution": "The crystal's structure or ground state is in some doubt; see the notes after the results.", "structure": {"cell": {"a": 7.85, "b": 6.594, "c": 9.622, "beta": 107.51}, "sites": [["Ba", "2e", 0.2447, 0.25, 0.4378], ["La", "2e", 0.2385, 0.25, 0.9376], ["Mn", "2e", 0.7565, 0.25, 0.8172], ["Te", "2e", 0.9265, 0.25, 0.0993], ["Te", "2e", 0.9298, 0.25, 0.6217], ["Te", "4f", 0.4819, 0.5091, 0.7669]], "relaxed_in": "r²SCAN+rVV10", "starting_structure": "a calculated one from the Alexandria database"}, "values": {"filled_shells": {"Ba 5p": {"electrons_per_atom": 6.0, "centre_eV": -13.63, "lower_mark_eV": -13.7, "upper_mark_eV": -13.1}, "La 5d": {"electrons_per_atom": 1.9, "centre_eV": null, "lower_mark_eV": null, "upper_mark_eV": -1.2}, "La 4f": {"electrons_per_atom": 0.2, "centre_eV": -1.6, "lower_mark_eV": -4.2, "upper_mark_eV": -0.6}, "Mn 3d": {"electrons_per_atom": 5.5, "centre_eV": -3.37, "lower_mark_eV": -4.2, "upper_mark_eV": -1.4}, "Te 5s": {"electrons_per_atom": 1.8, "centre_eV": -10.85, "lower_mark_eV": -11.8, "upper_mark_eV": -9.2}, "Te 5p": {"electrons_per_atom": 4.8, "centre_eV": -2.43, "lower_mark_eV": -4.2, "upper_mark_eV": -1.0}}, "shares_within_0.3_eV_of_the_valence_band_top_percent": {"Te 5p": 70, "Mn 3d": 13, "La 5d": 5, "Te 5s": 3, "La 4f": 3, "Ba 5d": 2, "the rest": 4}, "shares_within_0.3_eV_of_the_conduction_band_bottom_percent": {"Te 5p": 61, "Mn 3d": 18, "La 5d": 6, "La 4f": 5, "Te 5s": 2, "Ba 5d": 2, "the rest": 5}, "shares_of_the_highest_filled_state_percent": {"Te 5p": 70, "Mn 3d": 14, "La 5d": 5, "La 4f": 3, "Te 5s": 3, "Ba 5d": 2, "the rest": 4}, "shares_of_the_lowest_empty_state_percent": {"Te 5p": 64, "Mn 3d": 15, "La 5d": 6, "La 4f": 4, "Te 5s": 3, "Ba 5d": 2, "the rest": 5}}, "ground_state": {"method": "r²SCAN+rVV10", "program": "our DFT code", "energy_above_hull_meV_per_atom": 39, "magnetic_order": "antiferromagnetic"}, "notes_on_the_results": {"notes": ["Part of La 5d lies far down, among the s bands, which pull its lower mark down to −9.3 eV, and can pull its centre too, which comes out at −2.98 eV, so neither is given as a value.", "The highest energy at which Ba 5p holds most of the states is −13.49 eV, and the next band begins 1.25 eV above that.", "The remaining notes are on the crystal's structure and ground state.", "In its magnetic order, a distortion shifts atoms by up to 0.02 Å, which is averaged out in the structure that is given."]}, "run_times": {"this_property": ["Our DFT code, r²SCAN+rVV10 single point with density of states, 2 runs (28 atoms, 3×3×3 k-mesh, 6×6×6 k-mesh for the density of states, spin-polarised): 5.5 to 6.1 min each on 16 vCPUs (AMD EPYC).", "Of these, the runs added for the analysis of the shells (methods run: r²SCAN+rVV10) used 89 vCPU-minutes.", "Of these, the runs added for the analysis of the band edges (methods run: r²SCAN+rVV10) used 98 vCPU-minutes.", "A calculation may also rest on runs that weren't added for it."]}}